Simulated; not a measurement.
{"formula": "Ta4Mo3Pt", "space_group": "Pmmm", "property": "orbital make-up of the electronic states", "method": {"name": "r²SCAN, with Löwdin's projections of the states", "program": "our DFT code", "known_error": "In our tests on 61 crystals, our DFT code and VASP agreed within 0.05 eV on a centre and 1 point on a share nine times in ten, but another choice of orbitals often changes a share by 10 to 60% of itself, and typically moves a centre by 0.1 eV, or by 0.3 for an early metal's d and 0.7 for a metal's p."}, "notes": ["Our DFT code projects the states on free atoms' orbitals, made orthogonal by Löwdin's method, and our own script averages over energy, so counts and shares are approximate.", "A shell's centre is the mean energy of the middle 80% of its filled states, over all its element's atoms, and its marks are the means around their 10% and 90% points. Its count includes its share of the bonds, so a formally empty shell has one too.", "Energies are from the Fermi level, and states are counted down to −12 eV, or −17 for Ta 5d and Mo 4d. A shell may have gaps between its marks, so its centre is a mean and needn't be a level. Weight in a distant band can pull a mark far out, and the centre too.", "Densities of states are of both spins, and are converged to about 5%, except beside narrow peaks and in dips. Those at the Fermi level are averaged over about 0.1 eV, so beside a steep edge they take in its tail.", "The rest of the states lies in shells that aren't named, such as most elements' outer s, or in no orbital, as between the atoms. Most metals' empty p shells aren't projected on, so their neighbours' counts and shares take in part of that weight.", "These states are calculated without spin–orbit coupling, which would split Pt 5d and Ta 5d."], "values": {"filled_shells": {"Ta 5d": {"electrons_per_atom": 3.8, "centre_eV": -2.55, "lower_mark_eV": -5.1, "upper_mark_eV": -0.8}, "Mo 4d": {"electrons_per_atom": 5.4, "centre_eV": -2.21, "lower_mark_eV": -4.3, "upper_mark_eV": -0.7}, "Pt 5d": {"electrons_per_atom": 8.7, "centre_eV": -4.67, "lower_mark_eV": -5.8, "upper_mark_eV": -2.2}}, "states_at_the_fermi_level_per_eV_per_atom": 0.5, "mean_states_per_eV_per_atom_in_ranges_from_the_fermi_level": {"−1.5 to 0 eV": 0.95, "−0.3 to 0 eV": 0.6, "0 to 0.3 eV": 0.49, "0 to 1.5 eV": 0.56}, "shares_at_the_fermi_level_percent": {"Mo 4d": 38, "Ta 5d": 37, "Pt 5d": 8, "the rest": 17}, "states_at_the_fermi_level_per_eV_per_atom_of_its_element": {"Ta 5d": 0.38, "Mo 4d": 0.51, "Pt 5d": 0.31}}, "structure": {"cell": {"a": 3.257, "b": 4.539, "c": 8.993}, "sites": [["Ta", "1a", 0, 0, 0], ["Ta", "1c", 0, 0, 0.5], ["Ta", "2r", 0, 0.5, 0.2443], ["Mo", "1f", 0.5, 0.5, 0], ["Mo", "2s", 0.5, 0, 0.2571], ["Pt", "1h", 0.5, 0.5, 0.5]], "relaxed_in": "r²SCAN", "starting_structure": "a calculated one from the Alexandria database"}, "ground_state": {"method": "r²SCAN", "program": "our DFT code", "energy_above_hull_meV_per_atom": 20, "magnetic_order": "none"}, "notes_on_the_results": {"notes": ["Within 1.5 eV of the Fermi level the density of states, per eV and atom and averaged over about 0.1 eV, is highest (1.49) at −1.15 eV. It stays above half of that from −2.98 to −0.63 eV, which reaches beyond those 1.5 eV. Within 1.5 eV of the Fermi level it is lowest (0.43) at +1.20 eV."]}, "run_times": {"this_property": ["Our DFT code, r²SCAN single point with density of states (8 atoms, 352 k-points, 2,400-point k-mesh for the density of states): 26 s on 16 vCPUs (AMD EPYC)."]}}